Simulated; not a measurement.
{"formula": "Zr3CdH", "space_group": "Pm-3m", "property": "optical response and colour of a metal", "method": {"name": "r²SCAN", "program": "dft", "known_error": "In our tests on 21 metals, its reflectance near 633 nm missed the measured one by 4 percentage points in the median, but by 19 to 28 in copper, TiN and AuAl₂, and in an earlier test by 38 in VN."}, "notes": ["The spectrum is that of independent particles, without local fields or spin–orbit coupling. The free electrons' damping isn't calculated, but taken as 0.1 eV. The transitions between bands are smeared by 0.1 eV, and their lifetimes, which would smooth peaks and dips, are left out.", "A reflectance is a flat surface's at normal incidence, and the colour is that of its mirror reflection in daylight. They and ε are means over polarisations. The film is free-standing and has that mean ε, and the sunlight is AM1.5G. The sphere is far smaller than the wavelength, and a value for a range is a mean over photon energy. The dip is the lowest clear local minimum from 390 to 750 nm, and its place is only rough.", "The lowest plasmon is taken as the first energy at which ε₁ rises through zero with an ε₂ under 2, or under 5 if that zero is sharp. The strongest peak of energy loss can lie far higher. Over 8 eV ε₁ often grazes zero, so the plasmon can be many eV wide, and another zero could have counted. Its energy hasn't been tested against measurement."], "values": {"unscreened_plasma_energy_of_free_electrons_eV": 3.42, "lowest_plasmon_eV": 13.75, "interband_onset_eV": null, "reflectance_percent": {"450 nm": 43, "550 nm": 50, "633 nm": 65, "650 nm": 65}, "permittivity_at_633_nm": {"ε1": -10, "ε2": 17}, "dip_in_reflectance": {"wavelength_nm": 460, "reflectance_percent": 42}, "interband_ε2": {"0.5 eV": 58, "0.75 eV": 58, "1 eV": 50, "1.25 eV": 44, "1.5 eV": 30, "2 eV": 15, "3 eV": 16, "5 eV": 4.4}, "plasmonic_quality_−ε1/ε2_at_633_nm": 0.6, "colour_CIELAB": {"L*": 77, "a*": 7, "b*": 9, "C*": 11}, "sunlight_absorbed_by_an_opaque_piece_percent": 39, "daylight_through_a_10_nm_film_percent": 32, "absorption_of_a_small_sphere_in_water_um2_per_um3": {"400 to 700 nm": 17, "700 to 1350 nm": 4.1}, "mean_interband_ε2_from_800_to_2500_nm": 49}, "structure": {"cell": {"a": 4.471}, "sites": [["Zr", "3c", 0, 0.5, 0.5], ["Cd", "1a", 0, 0, 0], ["H", "1b", 0.5, 0.5, 0.5]], "relaxed_in": "r²SCAN", "starting_structure": "a calculated one from the Alexandria database"}, "ground_state": {"method": "r²SCAN", "program": "dft", "energy_above_hull_meV_per_atom": 8, "magnetic_order": "none"}, "notes_on_the_results": {"notes": ["The mean ε₁ first rises through zero at 0.42 eV, but with an ε₂ of 71 that is too damped to count as a plasmon. The lowest zero that is sharp, or has little loss, is the plasmon at 13.75 eV.", "Up to 8 eV, the mean ε₂ of the transitions between bands has local peaks of 62 at 0.6 eV, 20 at 3.2 eV, 6.2 at 5.5 eV and 9.2 at 6.9 eV. It is already over 1 at 0.3 eV, the lowest energy that is looked at, so no onset is given. A clear window, in which it stays under 1 just above the plasmon, is looked for only where the plasmon lies under 5 eV.", "Between 0.5 and 5 eV, a small sphere of it in water absorbs with its most prominent peak at 4.92 eV, where its cross-section for each volume is 90 μm² per μm³ and ε is −1.3 + 4.8i. The sphere's plasmon needs ε₁ near −3.5 and a small ε₂."]}, "run_times": {"this_property": ["r²SCAN single point with independent-particle optics (5 atoms, 686 k-points, 71 bands, k·p interpolation between the k-points): 11 s on 4 vCPUs (AMD EPYC)."]}}